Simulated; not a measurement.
{"formula": "CaGeIrO6", "space_group": "P-31c", "property": "electric field gradients and quadrupole couplings", "method": {"name": "r²SCAN", "program": "dft", "known_error": "These runs use the DFT code's usual PAW data, as the ground state did."}, "notes": ["The gradients are for atoms at rest. Vzz is the tensor's principal value of largest size. A coupling is the size of eQVzz/h, for the isotope's tabulated quadrupole moment Q (Stone, IAEA, INDC(NDS)-0833, 2021).", "Spin–orbit coupling is left out, which can move the gradients at and beside Ir. In our tests it moved some heavy elements' by next to nothing, and Bi's in Bi₂Se₃ by over half.", "The gradient at Ir depends on how its open d shell is filled, which spin–orbit coupling, left out here, can change. In our tests on four salts of Fe with nearly degenerate d orbitals, the splittings were mostly 1.6 to 3 times too large.", "The remaining notes are on the crystal's structure and ground state.", "The magnetic orders were compared without spin–orbit coupling, which is strong on Ir, and can change which is lowest.", "r²SCAN can choose the wrong magnetic order, or give one to a crystal that really has none."], "caution": "The crystal's structure or ground state is in some doubt; see the notes after the results.", "structure": {"cell": {"a": 5.053, "c": 10.042}, "sites": [["Ca", "2b", 0, 0, 0], ["Ge", "2c", "1/3", "2/3", 0.25], ["Ir", "2d", "2/3", "1/3", 0.25], ["O", "12i", 0.0046, 0.3711, 0.1462]], "relaxed_in": "r²SCAN", "starting_structure": "a calculated one from the Alexandria database"}, "values": {"sites": {"Ca": {"Vzz_1e21_V_per_m2": -1.6, "asymmetry": 0.08, "isotope": "43Ca", "quadrupole_coupling_size_MHz": 1.57, "highest_NQR_line_MHz": 0.337}, "Ge": {"Vzz_1e21_V_per_m2": 1.89, "asymmetry": 0.06, "isotope": "73Ge", "quadrupole_coupling_size_MHz": 8.95, "highest_NQR_line_MHz": 1.49}, "Ir": {"Vzz_1e21_V_per_m2": 5.75, "asymmetry": 0.17, "Vzz_axis": "along c", "isotope": "191Ir", "quadrupole_coupling_size_MHz": 114, "highest_NQR_line_MHz": 57.0}, "O": {"Vzz_1e21_V_per_m2": 6.74, "asymmetry": 0.63, "isotope": "17O", "quadrupole_coupling_size_MHz": 4.17, "highest_NQR_line_MHz": 1.17}}}, "ground_state": {"method": "r²SCAN", "program": "dft", "energy_above_hull_meV_per_atom": 12, "magnetic_order": "antiferromagnetic", "kind_of_order_is_decided_in_this_method": null}, "notes_on_the_results": {"notes": ["By Löwdin's projections in the DFT code, Ir's d orbitals hold 6.55 electrons, and dxy + dx²−y² − (dxz + dyz)/2 − dz² is −0.05, with z along the axis of Vzz. These counts move charge from anions to cations, so they compare only between sites with like neighbours, and to about 0.03 electron. A positive imbalance makes Vzz more positive, but uneven p orbitals, which aren't counted, often outweigh it.", "The gradient at Ir is less sure than the known error says.", "The gradients are those of the magnetic state, whose order, uneven filling of the orbitals or slight distortion can give a site a gradient or an asymmetry that the structure's symmetry forbids. Where it makes a site's atoms differ, the largest is given. Vzz runs from +6.42 to +6.74 at O. An NQR line leaves out the hyperfine field of that order, which would split it.", "The remaining notes are on the crystal's structure and ground state.", "The magnetic order is undecided, since the states that were compared may fill their orbitals differently.", "Without a U, the gap in r²SCAN of a compound with moments on an open d shell can be several times too narrow.", "We don't give a verdict on whether the magnetic order is decided, which is in doubt."]}, "run_times": {"this_property": ["r²SCAN single point with electric field gradients (36 atoms, 90 k-points, spin-polarised): 57 s on 16 vCPUs (Intel Xeon).", "r²SCAN single point (36 atoms, 90 k-points, spin-polarised): 43 s on 16 vCPUs (AMD EPYC).", "Together these used 27 vCPU-minutes."]}}